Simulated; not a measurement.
{"formula": "Fr4CrS4", "space_group": "P4_2/nmc", "property": "electric field gradients and quadrupole couplings", "method": {"name": "r²SCAN+rVV10", "program": "dft", "known_error": "In our tests on 74 crystals, none a known magnet or with a U, 83 quadrupole couplings lay typically 10% from the measured ones, but small ones can be far off, and in four salts with nearly degenerate d orbitals Fe's Mössbauer splittings were mostly 1.6 to 3 times too large."}, "notes": ["The gradients are for atoms at rest. Vzz is the tensor's principal value of largest size. A coupling is the size of eQVzz/h, for the isotope's tabulated quadrupole moment Q (Stone, IAEA, INDC(NDS)-0833, 2021).", "We haven't compared a gradient at Fr with measurement, so the known error doesn't cover it.", "The gradients are those of the magnetic state, whose order, uneven filling of the orbitals or slight distortion can give a site a gradient or an asymmetry that the structure's symmetry forbids. Where it makes a site's atoms differ, the largest is given. An NQR line leaves out the hyperfine field of that order, which would split it.", "The values leave out spin–orbit coupling.", "The remaining notes are on the crystal's structure and ground state.", "Nearly all the compounds of Fr from which the hull is built are copies of like elements' compounds, so a missing competing phase is likelier than usual.", "Without a U, the gap in r²SCAN+rVV10 of a compound with moments on an open d shell can be several times too narrow.", "r²SCAN+rVV10 can choose the wrong magnetic order, or give one to a crystal that really has none."], "caution": "The crystal's structure or ground state is in some doubt; see the notes after the results.", "values": {"sites": {"Fr": {"Vzz_1e21_V_per_m2": 13.5, "asymmetry": 0.49}, "Cr": {"Vzz_1e21_V_per_m2": 1.17, "asymmetry": 0.01, "isotope": "53Cr", "quadrupole_coupling_size_MHz": 4.25, "highest_NQR_line_MHz": 2.12}, "S": {"Vzz_1e21_V_per_m2": 5.03, "asymmetry": 0.21, "Vzz_axis": "towards a neighbouring Cr", "isotope": "33S", "quadrupole_coupling_size_MHz": 8.45, "highest_NQR_line_MHz": 4.25}}}, "structure": {"origin_choice": 2, "cell": {"a": 9.619, "c": 7.229}, "sites": [["Fr", "8g", 0.25, 0.0352, 0.606], ["Cr", "2a", 0.75, 0.25, 0.75], ["S", "8g", 0.25, 0.5601, 0.0813]], "relaxed_in": "r²SCAN+rVV10", "starting_structure": "a guess, made by putting other elements into another crystal's structure, with its cell estimated from like compounds, by learned potentials and a fit to DFT's volumes"}, "ground_state": {"method": "r²SCAN+rVV10", "program": "dft", "energy_above_hull_meV_per_atom": 0, "magnetic_order": "antiferromagnetic", "kind_of_order_is_decided_in_this_method": false}, "notes_on_the_results": {"notes": ["By Löwdin's projections, S's p orbital along the axis of Vzz holds 1.52 electrons, and the two across it 1.76 each on average. These counts move charge from anions to cations, so they compare only between sites with like neighbours, and to about 0.03 electron. In our tests such counts followed large changes of a gradient, but not always those of about 10%.", "The remaining notes are on the crystal's structure and ground state.", "The magnetic order is undecided, since the lowest states are too close to rank with confidence. The spins lie 7.2 Å or more apart and hardly couple, so they would be paramagnetic at all but the lowest temperatures.", "The gap depends on the order: in r²SCAN+rVV10 and on the same k-points, another state, with a net moment of 2.0 μB per formula unit, has a gap that is 0.12 eV narrower."]}, "run_times": {"this_property": ["r²SCAN+rVV10 single point with electric field gradients (36 atoms, 32 k-points, spin-polarised): 4.2 min on 16 vCPUs (Intel Xeon).", "r²SCAN+rVV10 single point (36 atoms, 32 k-points, spin-polarised): 5.8 min on 16 vCPUs (Intel Xeon).", "Together these used 2.7 vCPU-hours."]}}